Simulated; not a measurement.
{"formula": "Sr2AuAs2", "space_group": "C2/m", "property": "plasma frequency and Fermi velocity", "method": {"name": "r²SCAN+rVV10", "program": "The DFT code and BoltzTraP2 26.3.1", "known_error": "In our tests on 28 metals, its plasma frequencies missed the measured ones by 13% in the median and were mostly too high, most of all in the magnets Fe and FeSn, at 1.7 and 2.6 times the measured."}, "notes": ["BoltzTraP2 interpolated the bands from 1713 irreducible k-points. The sums over the Fermi surface are at 300 K, without spin–orbit coupling. The plasma frequency is Drude's, unscreened. All electrons are taken to have one mean free path λ, which isn't calculated. Correlations that make electrons heavier are left out."], "caution": "Some of these results are doubtful; see the notes after them.", "values": {"plasma_frequency_eV": 1.3, "rms_fermi_velocity_1e5_m_per_s": 6.25, "resistivity_times_mean_free_path_1e-16_ohm_m2": 186, "lowest_plasma_frequency_eV": 0.52, "highest_plasma_frequency_eV": 1.83, "resistivity_times_mean_free_path_along_best_axis_1e-16_ohm_m2": 99.9, "resistivity_times_mean_free_path_along_worst_axis_1e-16_ohm_m2": null}, "structure": {"cell": {"a": 11.545, "b": 4.409, "c": 11.114, "beta": 112.04}, "sites": [["Sr", "4i", 0.0832, 0, 0.4033], ["Sr", "4i", 0.3036, 0, 0.85], ["Au", "4i", 0.4256, 0, 0.1843], ["As", "4i", 0.0562, 0, 0.9237], ["As", "4i", 0.3349, 0, 0.3631]], "relaxed_in": "r²SCAN+rVV10", "starting_structure": "a calculated one from the Alexandria database"}, "ground_state": {"method": "r²SCAN+rVV10", "program": "dft", "energy_above_hull_meV_per_atom": 80, "magnetic_order": "none"}, "notes_on_the_results": {"notes": ["The plasma frequency is 1.83 eV along b, 1.22 at 14° from [10−1] and 0.52 at 12° from [101], with a root mean square of 1.30. On their own k-mesh, these sums have 0.043 states per eV and atom at the Fermi level.", "The resistivity times λ is 99.9 × 10⁻¹⁶ Ω m² along b, 195 at 14° from [10−1] and 1000 at 12° from [101], with a harmonic mean of 186. A product of over 999 isn't given as a value, since it is only rough, and the k-mesh's noise can make it far too low.", "In this method it has few carriers, whose number rests on a slight overlap of the bands, so these figures are only rough."]}, "run_times": {"this_property": ["r²SCAN+rVV10 single point with band energies, 7 runs (10 atoms, 180 k-points): from 12 s (bands at 82 k-points) to 42 s (bands at 1,713 k-points) on 16 vCPUs, summing to 2.4 min.", "BoltzTraP2, band interpolation and Boltzmann transport, 4 runs (10 atoms, 3 bands): from 3 s (82 irreducible k-points) to 16 s (1,713 irreducible k-points) on 4 vCPUs (AMD EPYC), summing to 28 s.", "Together these used 41 vCPU-minutes."]}}